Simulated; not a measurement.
{"formula": "Pb2(C2O4)Cl2", "space_group": "C2/m", "property": "band gap under pressure", "method": {"name": "r²SCAN, from cells of slightly less and more volume with the shape and atoms relaxed, at 0 K", "program": "dft", "known_error": "In our tests of r²SCAN on nine mostly stiff crystals without moments, the gap's dE/d ln V was on average 1.0 eV from the measured one and its dE/dP 7 meV per GPa, though a soft crystal's error per GPa can be many times that."}, "notes": ["The slopes leave out spin–orbit coupling, which can change them.", "The remaining notes are on the crystal's structure and ground state.", "The gap in r²SCAN is typically 20 to 30% too narrow, by our tests."], "structure": {"cell": {"a": 5.933, "b": 5.902, "c": 9.474, "beta": 95.64}, "sites": [["Pb", "4i", 0.2332, 0, 0.2758], ["C", "4g", 0, 0.3686, 0], ["O", "8j", 0.057, 0.2708, 0.8914], ["Cl", "4i", 0.2718, 0, 0.6164]], "relaxed_in": "r²SCAN", "starting_structure": "a calculated one from the Materials Project"}, "values": {"gap_slope_with_pressure_meV_per_GPa": -102, "gap_slope_with_log_volume_eV": 3.69, "least_direct_gap_slope_with_log_volume_eV": 1.76, "hydrostatic_bulk_modulus_GPa": 36.0}, "ground_state": {"method": "r²SCAN", "program": "dft", "energy_above_hull_meV_per_atom": 49, "band_gap_eV": 3.27, "band_gap_with_spin_orbit_eV": 3.18, "magnetic_order": "none"}, "notes_on_the_results": {"notes": ["With 2% less and more volume (steps of 0.02 in ln V), and the shape and atoms relaxed, the pressure changes by +0.84 and −0.60 GPa, which is a bulk modulus of 36.0 GPa. Each 1% of volume changes a by 0.27%, b by 0.34% and c by 0.39%, and the angles too.", "The r²SCAN gap changes by −76 meV when squeezed and by +71 meV when stretched, so dE/d ln V is 3.69 eV and dE/dP is −102.4 meV per GPa.", "The least direct gap changes by −37 meV when squeezed and by +34 meV when stretched, so its dE/d ln V is 1.76 eV and its dE/dP is −48.9 meV per GPa."]}, "run_times": {"this_property": ["r²SCAN relaxation in a fixed cell, 7 runs (10 atoms, 256 k-points): from 9 s (1 step) to 19 s (6 steps) on 16 vCPUs (AMD EPYC), summing to 98 s.", "r²SCAN single point with band energies, 3 runs (10 atoms, 64 k-points): from 8 s (bands at 47 k-points) to 10 s (bands at 53 k-points) on 4 vCPUs (AMD EPYC), summing to 26 s.", "Together these used 28 vCPU-minutes."]}}